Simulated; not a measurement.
{"material": "amorphous SiO₂/largely crystalline HfO₂ with an oxide layer of 75% P and 25% Sr", "family": "dipole layers between amorphous silica and largely crystalline hafnia", "design": {"dopant": "Sr", "codopant": "P", "share": 75}, "added_cations_1e14_per_cm2": {"P": 5.44, "Sr": 1.81}, "method": "Learned potentials made this structure. NEP89 quenched the two films, and PET-MAD relaxed them, and then, with every mass set to 25 u, melted the middle of the stack at 5000 K, held it at 3200 K for 4.5 ps, cooled it to 1400 K in 9 ps and then to 100 K, and relaxed it. r²SCAN at 500 eV (PAW, Γ point, dipole correction) then relaxed it for up to 12 steps, towards 0.12 eV/Å. Atoms tagged 0 stayed where the potentials put them, and those tagged 2 moved as one body. The undoped stacks' and crystalline oxides' values were calculated beforehand in the DFT code, with the same PAW files. A threshold shift is the vacuum step of a blank, which is the same stack with a layer of HfO₂, less this stack's. In trials with P alone, no chain of bonds joined the silica to the hafnia in 3 of 16 cells. The shift of such a cell is that of two separate faces with the oxide between them, and not of a bonded gate stack.", "check_against_measurements": "This method missed its check: for six elements, differences between mean shifts were 0.32 V off, where 0.25 was allowed and predicting no change gives 0.44. That supports a large change's direction, and not its size. The other quantities are unchecked. No measured shift was compared for P. Measured with Sr alone, in other stacks: the most negative of five caps of unknown dose (Kirsch et al., Applied Physics Letters, 2008), whose shifts were 0.25 to 0.6 V in size (Sivasubramani et al., VLSI Symposium 2007).", "limits": "There is no silicon channel, gate metal or fixed charge, and the layer was put at the interface by hand. The potentials have no explicit long-range electrostatics. PET-MAD's energies favour large dipoles more than r²SCAN's do, so it probably exaggerates differences between layers. The slab's free faces can set its gap. The melt's height is fixed by an assumed volume for each oxide, which the added thickness mostly repeats.", "note": "This is one small glass. Its step scatters from glass to glass by 0.6 to 1.2 V, depending on the layer, so only the mean of many is a prediction. A state's shares are as the DFT code divides it among the atoms, and another division would give other shares.", "zero_of_the_shifts": "The blank only adds HfO₂ to HfO₂, which should shift nothing, yet its vacuum step lies 0.26 ± 0.05 V from that of the stack with no layer, for an unknown cause. So the zero of these shifts is unsure by about that much, and those from the blank were mostly more negative than the measured ones.", "threshold_shift_of_all_cells_V": {"mean": -0.526, "standard_error": 0.096, "cells": 126, "mean_from_the_stack_with_no_layer": -0.262}, "r2SCAN": {"vacuum_step_hafnia_less_silica_eV": -2.101, "slab_gap_eV": 3.394, "highest_filled_state_shares": {"Si": 0.03, "O": 0.95, "Hf": 0.01, "P": 0.0, "Sr": 0.01}, "lowest_empty_state_shares": {"Si": 0.0, "O": 0.39, "Hf": 0.61, "P": 0.0, "Sr": 0.0}, "threshold_shift_V": 0.26, "largest_force_left_eV_per_angstrom": 0.074, "dopants": {"P": {"effective_coordination_number": 3.94, "oxygen_bond_angstrom": 1.537, "share_of_its_oxygens_on_Si": 0.21, "share_of_its_oxygens_on_Hf": 0.71}, "Sr": {"effective_coordination_number": 4.9, "oxygen_bond_angstrom": 2.531, "share_of_its_oxygens_on_Si": 0.38, "share_of_its_oxygens_on_Hf": 0.5}}, "Si_O_Si_bridges": 42, "oxygens_on_one_Si": 12, "O_O_bonds": 0}, "structure_from_the_learned_potentials": {"cell_angstrom": [10.5, 10.5, 30.0], "elements": "Si O O O O Si Si O O O Si O Si O O Si Si O Si Si O O O O O O O Si O O Si O O O O O O O Si O Si Si O O Si O Si O O O O Si O O O O Si O O O Si O O Si O O Si O O Si Si Si O O O O Hf O O Hf Hf O O O O O Hf O O O O O Hf O O O Hf O O O O O O Hf O O Hf Hf Hf O O O O O Hf O O Hf Hf Hf O O Hf O O Hf O O O O Hf Hf O O Hf O Hf O Hf Hf O Hf Hf O P O P P O O Sr O P P O O O Sr O O O O O O O O O O P", "tags": "1111101001001000110101010100110100111100100110101001001000011110010110111121112112111211121211222122111121221212211111122222212121221122221222221111111111111111111111111", "positions_angstrom": [[8.944, 1.788, 17.749], [7.318, 9.04, 11.968], [2.035, 8.394, 11.374], [10.036, 9.625, 11.598], [6.17, 2.632, 9.893], [1.683, 9.349, 5.883], [9.102, 7.017, 9.544], [3.358, 4.165, 8.479], [4.925, 0.256, 5.641], [8.534, 8.518, 9.747], [9.61, 0.079, 6.067], [5.833, 0.377, 8.107], [1.403, 1.77, 12.725], [0.012, 7.313, 8.759], [5.95, 8.423, 5.311], [5.747, 9.278, 8.377], [7.677, 2.048, 9.878], [2.148, 3.223, 12.486], [7.364, 8.308, 6.155], [5.014, 1.058, 13.318], [2.105, 6.207, 7.726], [9.155, 6.422, 11.064], [8.967, 1.576, 5.889], [8.918, 2.987, 18.873], [4.511, 8.769, 7.432], [5.617, 9.083, 9.952], [7.072, 8.589, 7.739], [4.584, 9.181, 5.838], [8.008, 0.559, 10.457], [0.896, 1.261, 14.168], [1.116, 0.447, 8.188], [3.639, 1.99, 9.835], [8.209, 4.13, 6.58], [3.106, 8.949, 5.16], [7.524, 5.328, 13.089], [2.724, 5.976, 12.314], [3.556, 1.219, 13.984], [5.056, 10.223, 12.376], [8.014, 2.541, 6.811], [8.266, 6.064, 8.48], [8.921, 5.755, 12.558], [0.682, 6.831, 7.355], [0.907, 7.991, 6.276], [0.012, 2.072, 11.817], [5.677, 9.003, 11.582], [1.533, 2.036, 8.173], [8.513, 9.578, 10.945], [8.243, 2.182, 8.383], [1.722, 4.812, 10.236], [2.145, 10.183, 7.195], [6.48, 2.259, 6.404], [1.161, 9.752, 11.15], [10.131, 0.107, 7.625], [10.202, 5.732, 6.699], [5.143, 2.232, 12.2], [7.892, 6.78, 5.986], [8.597, 5.654, 6.93], [3.987, 2.076, 7.213], [8.492, 9.428, 5.748], [4.148, 4.216, 11.055], [2.625, 4.505, 11.595], [3.447, 6.691, 9.855], [8.511, 3.093, 10.846], [5.31, 1.259, 6.845], [0.48, 10.253, 5.189], [1.914, 0.441, 11.941], [3.064, 2.584, 8.411], [1.181, 10.224, 9.612], [4.687, 7.754, 11.909], [2.675, 5.5, 9.046], [3.223, 7.249, 11.394], [4.781, 2.752, 10.745], [5.658, 5.755, 16.187], [8.098, 1.84, 16.435], [1.956, 9.359, 23.026], [3.263, 2.805, 20.68], [6.953, 7.432, 16.563], [3.498, 10.431, 21.006], [8.954, 9.359, 23.025], [2.356, 0.341, 15.322], [1.609, 7.234, 20.808], [3.706, 9.033, 24.839], [1.752, 6.358, 19.024], [0.258, 6.993, 16.056], [1.442, 3.599, 18.22], [1.951, 1.386, 22.825], [8.621, 7.174, 20.75], [0.116, 0.296, 21.212], [7.309, 8.819, 17.837], [5.455, 4.107, 23.025], [8.705, 5.988, 19.214], [8.956, 4.111, 23.028], [5.337, 6.362, 20.638], [2.268, 8.942, 19.345], [3.704, 1.34, 24.779], [0.204, 6.592, 24.79], [3.706, 10.472, 23.308], [8.618, 8.284, 15.372], [7.205, 6.591, 24.784], [1.956, 4.111, 23.023], [7.558, 0.136, 21.181], [0.571, 5.446, 21.168], [5.748, 1.234, 19.476], [5.346, 2.491, 20.838], [0.208, 3.781, 24.838], [6.849, 8.097, 20.49], [5.454, 7.886, 24.415], [0.204, 10.474, 23.309], [7.564, 4.375, 19.472], [7.204, 3.781, 24.84], [7.449, 2.902, 20.988], [0.204, 9.034, 24.838], [8.952, 1.387, 22.828], [3.474, 5.489, 21.137], [1.638, 7.829, 17.37], [5.581, 8.396, 15.466], [10.378, 8.088, 20.695], [9.0, 1.587, 20.704], [6.781, 9.96, 19.401], [8.954, 7.887, 24.416], [8.956, 6.638, 22.831], [3.706, 6.591, 24.787], [5.454, 2.635, 24.414], [5.452, 1.386, 22.828], [0.204, 1.341, 24.781], [1.922, 4.357, 20.053], [7.203, 9.032, 24.839], [0.522, 2.832, 20.646], [5.452, 6.634, 22.831], [8.609, 0.583, 18.858], [8.955, 2.636, 24.414], [1.954, 7.888, 24.419], [6.507, 4.093, 17.726], [7.224, 5.63, 21.251], [0.205, 5.226, 23.316], [5.456, 9.357, 23.023], [3.706, 5.224, 23.314], [7.206, 1.34, 24.786], [1.781, 1.311, 20.718], [7.205, 5.223, 23.313], [1.954, 6.638, 22.834], [1.955, 2.636, 24.411], [7.206, 10.474, 23.312], [3.705, 3.782, 24.839], [3.636, 9.216, 20.018], [9.74, 6.643, 13.769], [1.464, 2.177, 17.677], [4.125, 8.821, 15.764], [1.298, 9.539, 16.594], [9.908, 4.397, 12.427], [6.989, 3.662, 14.922], [8.549, 2.445, 13.322], [5.34, 5.146, 17.577], [9.439, 6.964, 15.272], [2.357, 2.031, 16.475], [3.967, 4.705, 17.877], [6.227, 1.219, 14.324], [8.369, 0.29, 14.615], [8.432, 5.986, 15.926], [3.482, 7.705, 16.693], [1.906, 1.161, 18.741], [3.219, 8.977, 14.545], [0.024, 1.735, 17.259], [4.068, 10.174, 16.463], [3.802, 7.954, 20.913], [5.842, 6.372, 18.526], [4.794, 9.33, 19.088], [5.53, 4.344, 20.119], [9.326, 2.985, 12.166]]}, "structure_after_r2SCAN": {"cell_angstrom": [10.5, 10.5, 30.0], "elements": "Si O O O O Si Si O O O Si O Si O O Si Si O Si Si O O O O O O O Si O O Si O O O O O O O Si O Si Si O O Si O Si O O O O Si O O O O Si O O O Si O O Si O O Si O O Si Si Si O O O O Hf O O Hf Hf O O O O O Hf O O O O O Hf O O O Hf O O O O O O Hf O O Hf Hf Hf O O O O O Hf O O Hf Hf Hf O O Hf O O Hf O O O O Hf Hf O O Hf O Hf O Hf Hf O Hf Hf O P O P P O O Sr O P P O O O Sr O O O O O O O O O O P", "tags": "1111101001001000110101010100110100111100100110101001001000011110010110111121112112111211121211222122111121221212211111122222212121221122221222221111111111111111111111111", "positions_angstrom": [[8.944, 2.082, 17.533], [7.309, 9.035, 11.947], [2.018, 8.405, 11.369], [10.018, 9.648, 11.588], [6.144, 2.66, 9.82], [1.683, 9.349, 5.883], [9.088, 7.051, 9.512], [3.358, 4.165, 8.479], [4.925, 0.256, 5.641], [8.541, 8.562, 9.715], [9.61, 0.079, 6.067], [5.833, 0.377, 8.107], [1.349, 1.823, 12.625], [0.012, 7.313, 8.759], [5.95, 8.423, 5.311], [5.747, 9.278, 8.377], [7.647, 2.07, 9.859], [2.124, 3.256, 12.448], [7.364, 8.308, 6.155], [5.038, 1.088, 13.242], [2.105, 6.207, 7.726], [9.147, 6.467, 11.025], [8.967, 1.576, 5.889], [8.912, 3.274, 18.661], [4.511, 8.769, 7.432], [5.612, 9.055, 9.942], [7.072, 8.589, 7.739], [4.584, 9.181, 5.838], [7.976, 0.593, 10.477], [0.83, 1.347, 14.074], [1.116, 0.447, 8.188], [3.625, 2.003, 9.848], [8.209, 4.13, 6.58], [3.106, 8.949, 5.16], [7.498, 5.39, 13.014], [2.714, 5.992, 12.31], [3.568, 1.308, 13.86], [5.046, 10.263, 12.292], [8.014, 2.541, 6.811], [8.266, 6.064, 8.48], [8.902, 5.802, 12.496], [0.682, 6.831, 7.355], [0.907, 7.991, 6.276], [-0.016, 2.135, 11.703], [5.672, 9.003, 11.567], [1.533, 2.036, 8.173], [8.495, 9.601, 10.93], [8.243, 2.182, 8.383], [1.712, 4.824, 10.225], [2.145, 10.183, 7.195], [6.48, 2.259, 6.404], [1.14, 9.756, 11.136], [10.131, 0.107, 7.625], [10.202, 5.732, 6.699], [5.24, 2.283, 12.155], [7.892, 6.78, 5.986], [8.597, 5.654, 6.93], [3.987, 2.076, 7.213], [8.492, 9.428, 5.748], [4.148, 4.237, 11.055], [2.619, 4.534, 11.578], [3.44, 6.692, 9.864], [8.465, 3.158, 10.793], [5.31, 1.259, 6.845], [0.48, 10.253, 5.189], [1.875, 0.468, 11.91], [3.064, 2.584, 8.411], [1.176, 10.213, 9.601], [4.672, 7.767, 11.921], [2.675, 5.5, 9.046], [3.21, 7.268, 11.395], [4.786, 2.781, 10.714], [5.61, 5.932, 15.966], [8.057, 2.114, 16.252], [1.946, 9.688, 22.787], [3.261, 3.11, 20.434], [6.914, 7.618, 16.374], [3.489, 10.738, 20.774], [8.945, 9.688, 22.786], [2.342, 0.498, 15.19], [1.624, 7.538, 20.588], [3.697, 9.362, 24.6], [1.749, 6.629, 18.812], [0.24, 7.152, 15.915], [1.455, 3.872, 17.96], [1.942, 1.715, 22.586], [8.637, 7.475, 20.503], [0.105, 0.624, 20.982], [7.244, 9.1, 17.56], [5.445, 4.436, 22.786], [8.719, 6.285, 18.975], [8.946, 4.44, 22.789], [5.345, 6.681, 20.396], [2.268, 9.223, 19.133], [3.695, 1.669, 24.54], [0.194, 6.921, 24.55], [3.697, 10.801, 23.069], [8.602, 8.403, 15.192], [7.196, 6.92, 24.545], [1.947, 4.44, 22.784], [7.534, 0.444, 20.937], [0.579, 5.759, 20.937], [5.753, 1.554, 19.237], [5.343, 2.796, 20.601], [0.198, 4.11, 24.599], [6.862, 8.404, 20.229], [5.445, 8.215, 24.176], [0.195, 10.803, 23.07], [7.561, 4.678, 19.245], [7.194, 4.11, 24.601], [7.443, 3.22, 20.768], [0.195, 9.363, 24.599], [8.943, 1.716, 22.589], [3.462, 5.82, 20.9], [1.626, 8.015, 17.168], [5.541, 8.524, 15.231], [10.39, 8.393, 20.481], [8.976, 1.878, 20.469], [6.769, 10.264, 19.134], [8.945, 8.216, 24.176], [8.947, 6.967, 22.592], [3.697, 6.92, 24.548], [5.445, 2.964, 24.175], [5.443, 1.715, 22.589], [0.195, 1.67, 24.542], [1.933, 4.662, 19.791], [7.194, 9.361, 24.6], [0.54, 3.149, 20.388], [5.443, 6.963, 22.592], [8.62, 0.857, 18.623], [8.946, 2.964, 24.175], [1.945, 8.217, 24.18], [6.462, 4.314, 17.546], [7.231, 5.951, 21.011], [0.196, 5.555, 23.077], [5.446, 9.686, 22.784], [3.696, 5.553, 23.074], [7.196, 1.668, 24.546], [1.772, 1.625, 20.478], [7.196, 5.552, 23.074], [1.944, 6.967, 22.595], [1.946, 2.964, 24.172], [7.197, 10.802, 23.072], [3.695, 4.11, 24.6], [3.631, 9.518, 19.794], [9.73, 6.704, 13.671], [1.457, 2.448, 17.432], [4.098, 8.958, 15.568], [1.251, 9.74, 16.454], [9.892, 4.444, 12.377], [6.849, 3.73, 14.725], [8.533, 2.494, 13.242], [5.313, 5.377, 17.371], [9.414, 7.075, 15.15], [2.363, 2.261, 16.246], [3.939, 4.988, 17.735], [6.23, 1.208, 14.27], [8.412, 0.41, 14.576], [8.414, 6.129, 15.842], [3.477, 7.858, 16.529], [1.872, 1.431, 18.506], [3.151, 9.101, 14.385], [0.011, 2.035, 17.012], [4.074, 10.308, 16.276], [3.816, 8.27, 20.702], [5.874, 6.632, 18.274], [4.786, 9.635, 18.865], [5.529, 4.667, 19.918], [9.302, 3.044, 12.09]]}, "run_times": ["melt and quench of 2 cells with the learned potential PET-MAD, 64 runs (169 atoms): 3,320 to 8,867 s each on 4 vCPUs (AMD EPYC).", "r²SCAN relaxation, 127 runs (169 atoms): 142 to 1,340 s each on 16 vCPUs (AMD EPYC, Intel Xeon).", "HSE06 single point, 4 runs (169 atoms): 420 to 1,516 s each on 16 vCPUs (AMD EPYC, Intel Xeon)."]}